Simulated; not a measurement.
{"formula": "Li2CuP4O12", "space_group": "P-1", "property": "effective masses", "method": {"name": "r²SCAN without spin–orbit coupling or phonons, as the bare bands' conductivity masses, averaged over each edge's carriers at 300 K", "program": "The DFT code and BoltzTraP2 26.3.1"}, "notes": ["A carrier's mass is the harmonic mean over directions.", "The distance to the next band is the least at one k-point, among the states within 0.1 eV of the edge.", "A density-of-states mass is that of one band with both spins which would hold as many carriers.", "The moments are held in their order, which a real crystal may have lost at 300 K. Another order, even of nearly the same energy, can halve or double a heavy mass.", "Values are capped at 50 mₑ. A heavier mass is only rough, and the interpolation's noise can make it far too light.", "Coordinates of k are in the reciprocal axes of the conventional cell.", "The remaining notes are on the crystal's structure and ground state.", "r²SCAN can choose the wrong magnetic order, or give one to a crystal that really has none."], "caution": "Some of these results are doubtful; see the notes after them.", "values": {"electron_mass_mₑ": 34, "electron_masses_by_direction_mₑ": {"at 12° from [1−10]": 14, "at 11° from the normal to the ab plane": "over 50", "at 24° from [110]": "over 50"}, "electron_density_of_states_mass_mₑ": 15, "effective_density_of_conduction_states_at_300_K_per_cm3": 1.4e+21, "conduction_bottom_at": "zone-boundary point k = (0.5, 0, −0.5)", "distance_to_the_next_conduction_band_of_its_spin_eV": 3.45, "distance_to_the_conduction_bottom_of_the_other_spin_eV": 3.43, "hole_mass_mₑ": 4.3, "hole_masses_by_direction_mₑ": {"at 10° from [1−10]": 1.6, "at 22° from the normal to the bc plane": 16, "at 4° from the normal to the ab plane": 37}, "hole_density_of_states_mass_mₑ": 5.2, "effective_density_of_valence_states_at_300_K_per_cm3": 2.9e+20, "valence_top_at": "zone-boundary point k = (0.5, −0.5, 0.5)", "distance_to_the_next_valence_band_of_its_spin_eV": 0.58, "distance_to_the_valence_top_of_the_other_spin_eV": 0.43}, "structure": {"cell": {"a": 5.175, "b": 6.902, "c": 7.05, "alpha": 107.83, "beta": 94.59, "gamma": 107}, "sites": [["Li", "2i", 0.3433, 0.2766, 0.4332], ["Cu", "1a", 0, 0, 0], ["P", "2i", 0.1346, 0.5774, 0.7707], ["P", "2i", 0.3315, 0.7912, 0.207], ["O", "2i", 0.0348, 0.274, 0.2011], ["O", "2i", 0.0586, 0.6612, 0.265], ["O", "2i", 0.2804, 0.9911, 0.1896], ["O", "2i", 0.3017, 0.5623, 0.6102], ["O", "2i", 0.3297, 0.6386, 0.9833], ["O", "2i", 0.4176, 0.178, 0.6583]], "relaxed_in": "r²SCAN", "starting_structure": "a calculated one from the Alexandria database"}, "ground_state": {"method": "r²SCAN", "program": "dft", "energy_above_hull_meV_per_atom": 9, "magnetic_order": "ferromagnetic", "kind_of_order_is_decided_in_this_method": false}, "notes_on_the_results": {"notes": ["Electrons, whose edge lies at the zone-boundary point k = (0.5, 0, −0.5): 13.8 mₑ at 12° from [1−10], 84 at 11° from the normal to the ab plane and 220 at 24° from [110], with a harmonic mean of 33.6. Their density-of-states mass, that of one band with both spins which would hold as many carriers as all their valleys do, is 14.7 mₑ. At the edge's own wavevector, the next band of its spin lies 5.26 eV higher. Among the states within 0.1 eV of the edge, that vertical distance falls to about 3.45 eV. The other spin's edge lies about 3.43 eV higher.", "HSE06 puts the valence top at zone-boundary point k = (0.5, −0.5, 0), so the holes' masses may differ from these.", "The gap of these bands, 1.98 eV, is well under HSE06's, 4.36, but HSE06 can overstate the gaps of such compounds, so either may be the nearer.", "The remaining notes are on the crystal's structure and ground state.", "The magnetic order is undecided, since the lowest states are too close to rank with confidence.", "The gap depends on the order: in r²SCAN and on the same k-points, another state, with opposed spins and no net moment, has a gap that is 0.07 eV wider.", "Without a U, the gap in r²SCAN of a compound with moments on an open d shell can be several times too narrow."], "on_the_method": {"known_error": "We have no test on magnets or on bands as narrow as its electrons' and holes', whose masses depend strongly on the functional, and whose real carriers often hop as small polarons."}}, "run_times": {"this_property": ["r²SCAN single point with band energies, 6 runs (19 atoms, 210 k-points, spin-polarised): from 13 s (bands at 1 k-point) to 54 s (bands at 320 k-points) on 16 vCPUs, summing to 3.6 min.", "BoltzTraP2, band interpolation and Boltzmann transport (19 atoms, 3 bands, 650 irreducible k-points): 7 s on 4 vCPUs (Intel Xeon).", "Together these used 59 vCPU-minutes."]}}